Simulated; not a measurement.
{"material": "amorphous SiO₂/largely crystalline HfO₂ with an oxide layer of 75% Be and 25% Ce", "family": "dipole layers between amorphous silica and largely crystalline hafnia", "design": {"dopant": "Be", "codopant": "Ce", "share": 25}, "added_cations_1e14_per_cm2": {"Be": 5.44, "Ce": 1.81}, "method": "Learned potentials made this structure. NEP89 quenched the two films, and PET-MAD relaxed them, and then, with every mass set to 25 u, melted the middle of the stack at 5000 K, held it at 3200 K for 4.5 ps, cooled it to 1400 K in 9 ps and then to 100 K, and relaxed it. r²SCAN at 500 eV (PAW, Γ point, dipole correction) then relaxed it for up to 12 steps, towards 0.12 eV/Å. Atoms tagged 0 stayed where the potentials put them, and those tagged 2 moved as one body. The undoped stacks' and crystalline oxides' values were calculated beforehand in the DFT code, with the same PAW files. A threshold shift is the vacuum step of a blank, which is the same stack with a layer of HfO₂, less this stack's.", "check_against_measurements": "This method missed its check: for six elements, differences between mean shifts were 0.32 V off, where 0.25 was allowed and predicting no change gives 0.44. That supports a large change's direction, and not its size. The other quantities are unchecked. No measured shift was compared for Be. No measured shift was compared for Ce.", "limits": "There is no silicon channel, gate metal or fixed charge, and the layer was put at the interface by hand. The potentials have no explicit long-range electrostatics. PET-MAD's energies favour large dipoles more than r²SCAN's do, so it probably exaggerates differences between layers. The slab's free faces can set its gap. The melt's height is fixed by an assumed volume for each oxide, which the added thickness mostly repeats.", "note": "This is one small glass. Its step scatters from glass to glass by 0.6 to 1.2 V, depending on the layer, so only the mean of many is a prediction. A state's shares are as the DFT code divides it among the atoms, and another division would give other shares.", "zero_of_the_shifts": "The blank only adds HfO₂ to HfO₂, which should shift nothing, yet its vacuum step lies 0.26 ± 0.05 V from that of the stack with no layer, for an unknown cause. So the zero of these shifts is unsure by about that much, and those from the blank were mostly more negative than the measured ones. This layer's mean shift is negative from the blank and positive from the stack with no layer, so the calculation doesn't show which way it moves a threshold.", "threshold_shift_of_all_cells_V": {"mean": -0.1, "standard_error": 0.067, "cells": 124, "mean_from_the_stack_with_no_layer": 0.153}, "r2SCAN": {"vacuum_step_hafnia_less_silica_eV": -1.343, "slab_gap_eV": 1.458, "highest_filled_state_shares": {"Si": 0.04, "O": 0.93, "Hf": 0.0, "Ce": 0.0, "Be": 0.02}, "lowest_empty_state_shares": {"Si": 0.0, "O": 0.04, "Hf": 0.0, "Ce": 0.95, "Be": 0.0}, "threshold_shift_V": -0.075, "largest_force_left_eV_per_angstrom": 0.039, "dopants": {"Be": {"effective_coordination_number": 3.05, "oxygen_bond_angstrom": 1.561, "share_of_its_oxygens_on_Si": 0.38, "share_of_its_oxygens_on_Hf": 0.75}, "Ce": {"effective_coordination_number": 5.22, "oxygen_bond_angstrom": 2.259, "share_of_its_oxygens_on_Si": 0.46, "share_of_its_oxygens_on_Hf": 0.69}}, "Si_O_Si_bridges": 42, "oxygens_on_one_Si": 13, "O_O_bonds": 0}, "structure_from_the_learned_potentials": {"cell_angstrom": [10.5, 10.5, 28.0], "elements": "Si O O Si Si Si Si O O Si Si O Si O O O O O O Si O O Si O O O O Si O Si O Si O O O O O O Si O O O Si O Si O Si Si O Si O Si Si O O Si O O O O O O O Si O Si O O O O O O O O O Hf Hf Hf O O O Hf O Hf O Hf O Hf Hf Hf O O O Hf O O Hf Hf O O Hf Hf O O O Hf O O Hf O O Hf O O O O O Hf Hf O O Hf O O Hf O O Hf Hf O O O O O O O O O O O Hf O O O O O Ce O O Be Ce O O O Be Be Be Be Be O O O", "tags": "000110000011010101110110011001011111011101001111100011011110010010101010121212222212222122112112112121211122111211212122112212222111211211211122111111111111111111", "positions_angstrom": [[0.76, 0.581, 5.865], [4.452, 4.374, 8.031], [8.65, 3.185, 6.754], [3.802, 3.692, 12.27], [8.741, 5.45, 9.899], [4.683, 7.5, 6.564], [5.706, 1.906, 5.957], [0.191, 9.733, 6.572], [2.17, 0.05, 5.212], [8.631, 1.666, 6.165], [4.916, 9.043, 10.392], [3.363, 8.597, 10.2], [9.533, 9.768, 7.714], [3.846, 6.789, 13.743], [4.379, 6.017, 5.951], [8.3, 3.77, 15.326], [1.183, 1.844, 6.79], [9.266, 0.444, 11.783], [10.038, 1.695, 19.267], [8.12, 0.935, 12.889], [5.341, 3.475, 5.693], [5.555, 9.922, 9.156], [7.904, 3.829, 12.24], [3.704, 10.429, 7.467], [3.813, 7.754, 7.92], [2.211, 0.682, 11.781], [9.052, 1.259, 14.207], [9.352, 4.511, 7.358], [2.787, 3.875, 6.054], [1.542, 3.577, 14.44], [4.206, 8.718, 5.574], [9.14, 4.746, 14.212], [9.894, 9.967, 9.3], [7.359, 4.896, 13.338], [7.4, 2.28, 12.316], [4.791, 10.138, 11.658], [7.197, 1.58, 5.414], [5.723, 7.738, 10.7], [3.256, 4.321, 9.182], [9.849, 9.112, 14.556], [8.646, 0.603, 7.407], [3.525, 3.827, 10.678], [1.56, 3.396, 7.001], [2.054, 3.38, 8.547], [2.838, 7.453, 9.186], [2.485, 8.972, 13.323], [0.606, 7.318, 10.916], [2.382, 7.334, 13.426], [1.216, 7.609, 9.416], [7.62, 7.162, 7.713], [9.89, 1.242, 5.172], [4.726, 0.668, 8.497], [3.77, 0.939, 11.398], [4.251, 2.123, 12.391], [8.622, 8.436, 7.71], [9.345, 9.609, 10.783], [7.667, 6.518, 9.241], [3.966, 1.304, 9.792], [9.438, 3.864, 12.842], [9.582, 4.357, 8.954], [0.354, 4.46, 6.722], [9.848, 6.3, 10.749], [4.675, 0.869, 5.238], [4.265, 4.461, 6.406], [8.017, 8.813, 10.972], [3.661, 10.243, 5.842], [2.93, 5.874, 9.426], [8.454, 5.859, 7.129], [1.672, 6.812, 12.027], [5.608, 1.663, 7.574], [7.803, 4.469, 10.783], [6.298, 7.531, 6.826], [4.832, 5.143, 19.205], [6.598, 1.591, 22.826], [8.937, 8.306, 16.95], [5.16, 1.59, 21.3], [9.356, 6.789, 18.552], [10.415, 5.086, 21.296], [6.272, 10.339, 21.013], [9.042, 5.084, 22.764], [3.746, 6.846, 20.821], [10.41, 1.59, 21.297], [10.137, 0.24, 16.767], [5.157, 8.591, 21.306], [3.744, 10.343, 20.818], [7.745, 10.338, 22.398], [9.004, 3.33, 20.813], [6.017, 7.67, 17.415], [7.748, 6.838, 22.398], [7.748, 3.335, 22.396], [1.003, 2.054, 14.337], [6.28, 6.038, 15.825], [3.786, 8.595, 22.778], [5.714, 6.16, 13.838], [7.365, 1.328, 15.942], [8.998, 6.84, 20.814], [3.759, 10.408, 18.645], [1.329, 1.489, 16.462], [1.346, 8.59, 22.825], [2.339, 4.68, 18.324], [2.495, 6.84, 22.403], [9.513, 10.368, 18.673], [6.281, 3.338, 21.005], [7.663, 0.018, 18.191], [4.745, 9.79, 14.459], [3.962, 3.522, 18.61], [1.031, 3.338, 21.005], [6.603, 5.086, 22.826], [6.511, 1.637, 17.75], [2.184, 0.027, 15.255], [4.976, 0.267, 17.054], [2.497, 3.338, 22.399], [7.16, 10.312, 13.495], [6.406, 7.9, 13.105], [1.024, 6.84, 21.012], [0.752, 6.766, 17.411], [1.022, 10.341, 21.012], [0.668, 4.598, 17.153], [2.493, 10.341, 22.402], [9.038, 8.59, 22.769], [10.101, 4.898, 19.116], [8.435, 9.983, 15.711], [3.788, 1.59, 22.774], [3.753, 3.336, 20.817], [7.302, 4.696, 17.003], [6.273, 6.841, 21.015], [1.351, 5.087, 22.825], [10.409, 8.591, 21.298], [5.164, 5.087, 21.302], [2.444, 3.975, 13.174], [5.523, 3.414, 17.202], [1.45, 7.073, 14.703], [8.994, 10.341, 20.811], [7.886, 3.135, 18.27], [10.164, 8.548, 19.249], [6.598, 8.589, 22.828], [2.386, 9.043, 18.462], [6.594, 9.029, 16.043], [1.346, 1.593, 22.827], [2.612, 1.53, 18.025], [10.206, 7.336, 15.557], [10.442, 2.827, 17.034], [3.792, 5.089, 22.77], [9.038, 1.585, 22.771], [4.189, 7.175, 16.98], [7.316, 6.354, 18.299], [2.914, 6.993, 18.585], [5.081, 8.629, 19.032], [2.224, 3.514, 15.936], [3.244, 9.722, 14.483], [0.852, 0.046, 13.294], [0.09, 8.779, 11.494], [4.97, 4.629, 12.768], [5.018, 1.664, 19.213], [5.867, 9.403, 13.422], [8.359, 2.238, 15.228], [6.907, 8.011, 11.596], [5.401, 10.019, 15.793], [9.198, 3.12, 19.194], [0.277, 4.58, 14.849], [9.224, 5.576, 16.816], [9.095, 6.355, 14.283]]}, "structure_after_r2SCAN": {"cell_angstrom": [10.5, 10.5, 28.0], "elements": "Si O O Si Si Si Si O O Si Si O Si O O O O O O Si O O Si O O O O Si O Si O Si O O O O O O Si O O O Si O Si O Si Si O Si O Si Si O O Si O O O O O O O Si O Si O O O O O O O O O Hf Hf Hf O O O Hf O Hf O Hf O Hf Hf Hf O O O Hf O O Hf Hf O O Hf Hf O O O Hf O O Hf O O Hf O O O O O Hf Hf O O Hf O O Hf O O Hf Hf O O O O O O O O O O O Hf O O O O O Ce O O Be Ce O O O Be Be Be Be Be O O O", "tags": "000110000011010101110110011001011111011101001111100011011110010010101010121212222212222122112112112121211122111211212122112212222111211211211122111111111111111111", "positions_angstrom": [[0.76, 0.581, 5.865], [4.452, 4.374, 8.031], [8.65, 3.185, 6.754], [4.076, 3.751, 12.186], [8.789, 5.479, 9.899], [4.683, 7.5, 6.564], [5.706, 1.906, 5.957], [0.191, 9.733, 6.572], [2.17, 0.05, 5.212], [8.631, 1.666, 6.165], [4.965, 9.053, 10.412], [3.433, 8.531, 10.237], [9.533, 9.768, 7.714], [4.098, 6.804, 13.563], [4.379, 6.017, 5.951], [8.714, 3.896, 15.278], [1.183, 1.844, 6.79], [9.465, 0.512, 11.753], [10.515, 1.894, 19.188], [8.394, 1.001, 12.913], [5.341, 3.475, 5.693], [5.551, 9.912, 9.135], [8.095, 3.891, 12.262], [3.704, 10.429, 7.467], [3.813, 7.754, 7.92], [2.308, 0.77, 11.727], [9.428, 1.361, 14.147], [9.352, 4.511, 7.358], [2.787, 3.875, 6.054], [1.886, 3.684, 14.337], [4.206, 8.718, 5.574], [9.488, 4.855, 14.107], [9.98, 9.992, 9.269], [7.645, 4.985, 13.377], [7.616, 2.337, 12.414], [4.833, 10.201, 11.596], [7.197, 1.58, 5.414], [5.818, 7.788, 10.771], [3.268, 4.325, 9.161], [10.173, 9.231, 14.531], [8.646, 0.603, 7.407], [3.738, 3.888, 10.618], [1.56, 3.396, 7.001], [2.054, 3.38, 8.547], [2.859, 7.448, 9.19], [2.746, 9.025, 13.26], [0.673, 7.347, 10.916], [2.628, 7.387, 13.331], [1.246, 7.666, 9.409], [7.62, 7.162, 7.713], [9.89, 1.242, 5.172], [4.726, 0.668, 8.497], [3.872, 1.002, 11.348], [4.414, 2.162, 12.335], [8.622, 8.436, 7.71], [9.469, 9.67, 10.77], [7.697, 6.536, 9.252], [3.993, 1.375, 9.75], [9.677, 3.946, 12.739], [9.582, 4.357, 8.954], [0.354, 4.46, 6.722], [9.911, 6.328, 10.738], [4.675, 0.869, 5.238], [4.265, 4.461, 6.406], [8.099, 8.946, 10.937], [3.661, 10.243, 5.842], [2.865, 5.86, 9.392], [8.454, 5.859, 7.129], [1.777, 6.865, 12.01], [5.608, 1.663, 7.574], [7.868, 4.509, 10.814], [6.298, 7.531, 6.826], [5.292, 5.329, 19.112], [7.056, 1.785, 22.747], [9.326, 8.428, 16.916], [5.618, 1.784, 21.221], [9.794, 6.969, 18.485], [10.873, 5.279, 21.217], [6.73, 10.533, 20.934], [9.501, 5.278, 22.685], [4.204, 7.039, 20.742], [10.868, 1.783, 21.218], [10.61, 0.379, 16.702], [5.616, 8.785, 21.227], [4.202, 10.537, 20.739], [8.203, 10.532, 22.319], [9.462, 3.524, 20.734], [6.397, 7.757, 17.371], [8.206, 7.032, 22.319], [8.207, 3.529, 22.317], [1.378, 2.151, 14.288], [6.611, 6.14, 15.787], [4.245, 8.789, 22.699], [5.961, 6.174, 13.813], [7.777, 1.49, 15.885], [9.456, 7.034, 20.734], [4.21, 10.6, 18.578], [1.776, 1.624, 16.381], [1.804, 8.784, 22.746], [2.795, 4.858, 18.191], [2.953, 7.034, 22.324], [10.006, 10.567, 18.62], [6.739, 3.532, 20.926], [8.173, 0.183, 18.048], [5.075, 9.755, 14.476], [4.416, 3.712, 18.533], [1.49, 3.531, 20.926], [7.062, 5.28, 22.747], [6.961, 1.81, 17.688], [2.557, 0.118, 15.181], [5.408, 0.46, 16.986], [2.955, 3.531, 22.32], [7.51, 10.35, 13.592], [6.733, 7.894, 13.125], [1.482, 7.033, 20.933], [1.16, 6.93, 17.368], [1.48, 10.535, 20.933], [1.107, 4.751, 17.032], [2.951, 10.535, 22.323], [9.497, 8.784, 22.689], [10.538, 5.045, 19.02], [8.801, 10.126, 15.759], [4.246, 1.784, 22.695], [4.211, 3.53, 20.738], [7.735, 4.84, 16.931], [6.731, 7.034, 20.935], [1.81, 5.281, 22.746], [10.867, 8.784, 21.219], [5.622, 5.281, 21.222], [2.727, 4.11, 13.054], [5.978, 3.564, 17.128], [1.794, 7.133, 14.683], [9.453, 10.534, 20.732], [8.339, 3.303, 18.209], [10.624, 8.726, 19.172], [7.057, 8.783, 22.749], [2.821, 9.253, 18.384], [6.961, 9.149, 16.036], [1.804, 1.787, 22.748], [3.074, 1.714, 17.933], [10.535, 7.435, 15.482], [10.893, 2.982, 16.957], [4.25, 5.282, 22.691], [9.496, 1.778, 22.692], [4.542, 7.338, 16.932], [7.762, 6.486, 18.219], [3.248, 7.18, 18.518], [5.537, 8.815, 18.948], [2.632, 3.68, 15.8], [3.564, 9.761, 14.394], [1.089, 0.113, 13.3], [0.174, 8.808, 11.5], [5.298, 4.611, 12.706], [5.471, 1.845, 19.141], [6.321, 9.327, 13.628], [8.784, 2.37, 15.171], [7.051, 8.086, 11.572], [5.745, 10.115, 15.778], [9.678, 3.344, 19.113], [0.618, 4.666, 14.717], [9.663, 5.75, 16.71], [9.481, 6.465, 14.15]]}, "run_times": ["melt and quench of 2 cells with the learned potential PET-MAD, 64 runs (162 atoms): 1,854 to 4,591 s each on 4 vCPUs (AMD EPYC, Intel Xeon).", "r²SCAN relaxation, 128 runs (162 atoms): 320 to 6,192 s each on 16 vCPUs (AMD EPYC, Intel Xeon).", "HSE06 single point, 4 runs (162 atoms): 455 to 1,738 s each on 16 vCPUs (AMD EPYC, Intel Xeon)."]}